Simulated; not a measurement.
{"formula": "K2NaCo(NO2)6", "space_group": "Fm-3", "property": "refractive index and optical absorption", "method": {"name": "r²SCAN+U by independent particles, moved to HSE06's gap, without excitons, local fields, phonons or spin–orbit coupling", "program": "dft"}, "notes": ["The onsets share the error of HSE06's gap. In our tests on eight compounds of Cr, Fe, Co or Ni without moments, HSE06's gap was always wider than the measured one, by 0.5 to 2.3 eV, about as much as it lay above plain r²SCAN's.", "Coordinates of k are in the reciprocal axes of the conventional cell.", "The remaining notes are on the crystal's structure and ground state.", "In a compound of low-spin Fe, Co or Ni without moments, the gap in r²SCAN+U can be too wide as well as too narrow."], "caution": "Some of these results are doubtful; see the notes after them.", "values": {"refractive_index_at_long_wavelengths": 1.82, "electronic_permittivity": 3.3, "refractive_index_at_589_nm": 1.88, "abbe_number": 18, "onset_of_direct_absorption_at_1_per_μm_eV": 4.47, "onset_above_band_gap_eV": 0.11, "onset_of_direct_absorption_at_10_per_μm_eV": 4.47, "direct_absorption_at_589_nm_per_μm": 0, "efficiency_of_an_ideal_solar_cell_0.5_μm_thick_by_direct_absorption_percent": 0.0}, "measured": ["Measured: refractive index 1.73."], "structure": {"cell": {"a": 10.186}, "sites": [["K", "8c", 0.25, 0.25, 0.25], ["Na", "4a", 0, 0, 0], ["Co", "4b", 0.5, 0.5, 0.5], ["N", "24e", 0.3084, 0, 0], ["O", "48h", 0, 0.1047, 0.2474]], "relaxed_in": "r²SCAN+U (U = 2.3 eV on Co)", "starting_structure": "a calculated one from the Materials Cloud three-dimensional crystals database, as copied in the data set Massive Atomic Diversity"}, "ground_state": {"method": "r²SCAN+U", "program": "dft", "energy_above_hull_meV_per_atom": 99, "magnetic_order": "none"}, "notes_on_the_results": {"notes": ["The shift to HSE06's gap, of 1.32 eV, is probably set by d or f levels. It would then be false for the other transitions, and this spectrum far from the real one.", "Every transition is moved up by 1.32 eV, which makes the least direct gap 4.47 eV, as in HSE06. The band gap in HSE06 is 4.36 eV, and without phonons nothing is absorbed between the two.", "The transition across r²SCAN+U's least direct gap, at a point near k = (0.62, 0.29, 0), is weak: its Kane energy 2|p|²/m is 0.37 eV, as a mean over polarisations. The first transition at that point whose mean Kane energy is 1 eV or more lies 0.49 eV higher. But absorption is strong just above that gap, so the transition across the least direct gap doesn't describe the edge.", "Up to 11 eV, the mean ε₂, smoothed by 0.1 eV, has peaks of 7.1 at 4.7 eV, 2.3 at 5.9 eV and 9.2 at 6.7 eV.", "If this gap lies between the filled and the empty d levels of Co, HSE06 may overstate it, since in pyrite it sets such levels over 1 eV farther apart than GW does (Zhang and Jiang, 2021, Front. Chem. 9, 747972). The onsets would then be too high, and the index too low."], "on_the_method": {"known_error": "In our test on pyrite, in which so large a shift was set by d levels, this method put the edge of absorption over 1 eV too high."}}, "run_times": {"this_property": ["HSE06 single point with band energies (22 atoms, 3×3×3 k-mesh, bands at 5 k-points): 16 s on 16 vCPUs (AMD EPYC).", "r²SCAN+U single point with independent-particle optics (22 atoms, 5×5×5 k-mesh, 138 bands, k·p interpolation between the k-points): 45 s on 4 vCPUs (Intel Xeon).", "r²SCAN+U single point with independent-particle optics (22 atoms, 5×5×5 k-mesh, 1 k-point for the optics, 39 empty bands): 21 s on 4 vCPUs (Intel Xeon).", "Together these used 8.7 vCPU-minutes."]}}